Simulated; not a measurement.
{"formula": "RaLa3Ni2O8", "space_group": "Amm2", "property": "relaxed structure and formation energy", "method": {"name": "r²SCAN+U (U = 2.4 eV on Ni)", "program": "dft", "known_error": "On oxides and halides with a U in our tests, it missed measured formation enthalpies by 0.03 eV per atom and volumes by 1% on average."}, "notes": ["DFT took every step of the relaxation. No distortion of lower symmetry was looked for, except any that an order of spins or orbitals brings, so the crystal may be unstable against one.", "The values with spin–orbit coupling rest on a further run, with no atom moved and the spins started along c. All the others leave it out.", "The hull is built from a list of measured and predicted phases of these elements, in the same method. Most of those were relaxed by a learned potential and then loosely by DFT, which in a few left the potential's cell as it was.", "The energies of the metals with a U, and of O₂, F₂ and Cl₂, each have a shift that is fitted to measured formation enthalpies.", "A label such as La1 counts that element's sites, in the structure's order.", "The formation energy is relative to bcc Ra, double hcp La, Ni's fitted energy and O₂'s fitted energy.", "Our list of phases has no other structure of this formula, so none was compared.", "Nearly all the compounds of Ra from which the hull is built are copies of like elements' compounds, so a missing competing phase is likelier than usual.", "Radium has no stable isotope, so this crystal is radioactive.", "In our tests on oxides of divalent Mn or Ni, the gap in r²SCAN with a U was mostly too narrow, by up to 1.8 eV.", "r²SCAN+U can choose the wrong magnetic order, or give one to a crystal that really has none."], "caution": "Some of these results are doubtful; see the notes after them.", "structure": {"cell": {"a": 5.515, "b": 5.469, "c": 12.919}, "sites": [["Ra", "2a", 0, 0, 0], ["La", "2a", 0, 0, 0.2812], ["La", "2b", 0.5, 0, 0.5089], ["La", "2b", 0.5, 0, 0.7848], ["Ni", "2a", 0, 0, 0.6442], ["Ni", "2b", 0.5, 0, 0.1431], ["O", "2a", 0, 0, 0.4686], ["O", "2a", 0, 0, 0.7995], ["O", "2b", 0.5, 0, 0.3283], ["O", "2b", 0.5, 0, 0.9709], ["O", "8f", 0.2642, 0.2517, 0.1531]], "relaxed_in": "r²SCAN+U (U = 2.4 eV on Ni)", "before_relaxation": {"source": "a guess, made by putting other elements into another crystal's structure, with its cell estimated from like compounds, by learned potentials and a fit to DFT's volumes", "space_group": "Amm2", "cell": {"a": 5.484, "b": 5.449, "c": 12.827}, "sites": [["Ra", "2a", 0, 0, 0], ["La", "2a", 0, 0, 0.2805], ["La", "2b", 0.5, 0, 0.5085], ["La", "2b", 0.5, 0, 0.784], ["Ni", "2a", 0, 0, 0.6418], ["Ni", "2b", 0.5, 0, 0.1401], ["O", "2a", 0, 0, 0.4697], ["O", "2a", 0, 0, 0.8011], ["O", "2b", 0.5, 0, 0.3267], ["O", "2b", 0.5, 0, 0.9704], ["O", "8f", 0.2622, 0.25, 0.1506]]}}, "values": {"formation_energy_eV_per_atom": -2.771, "energy_above_hull_meV_per_atom": 36, "band_gap_eV": 0.47, "gap_is_direct": false, "least_direct_gap_eV": 0.52, "density_g_per_cm3": 7.57, "volume_Å3_per_atom": 13.92, "magnetic_order": "ferromagnetic", "kind_of_order_is_decided_in_this_method": false, "net_moment_μB_per_formula_unit": 3.0, "formation_energy_with_spin_orbit_eV_per_atom": -2.773, "band_gap_with_spin_orbit_eV": 0.44, "dimensions_of_bonding": 3, "is_polar": true, "nearest_neighbours_Å": {"Ni–O": 1.9, "La–O": 2.33, "Ra–O": 2.59}, "neighbours": {"Ra": "9 O at 2.59 to 2.82 Å", "La1": "9 O at 2.42 to 2.82 Å", "La2": "9 O (1 at 2.33 and 8 at 2.65 to 2.81 Å)", "La3": "9 O at 2.40 to 2.79 Å", "Ni1": "6 O (4 at 2.00, 1 at 2.01 and 1 at 2.27 Å) [NiO₆ octahedron, uneven bonds, angles 86 to 94°]", "Ni2": "6 O (4 at 1.90, 1 at 2.22 and 1 at 2.39 Å) [NiO₆ octahedron, uneven bonds, angles 86 to 94°]", "O1 and O4": "1 Ni at 2.22 to 2.27 Å, 3 La (1 at 2.40 to 2.42 and 2 at 2.78 to 2.81 Å) and 2 Ra at 2.76 to 2.78 Å", "O2": "1 Ni at 2.01 Å, 1 Ra at 2.59 Å and 4 La (2 at 2.74 and 2 at 2.76 Å)", "O3": "5 La (1 at 2.33, 2 at 2.79 and 2 at 2.82 Å) and 1 Ni at 2.39 Å", "O5": "2 Ni at 1.90 and 2.00 Å (172° apart), 3 La (1 at 2.54, 1 at 2.60 and 1 at 2.65 Å) and 1 Ra at 2.82 Å"}, "shortest_distances_of_other_pairs_Å": {"La–Ni": 3.24, "Ra–Ni": 3.31, "La–La": 3.56, "Ra–La": 3.63, "Ni–Ni": 3.88}, "lowest_mixture_of_other_formulas": [{"formula": "RaLa2NiO5", "space_group": "Immm", "share_of_atoms": 0.536, "formation_energy_eV_per_atom": -2.987, "structure_is_by_analogy": true}, {"formula": "La4Ni3O10", "space_group": "Cmce", "share_of_atoms": 0.405, "formation_energy_eV_per_atom": -2.717, "structure_is_from": "the Materials Project"}, {"formula": "RaNiO3", "space_group": "P6_3/mmc", "share_of_atoms": 0.059, "formation_energy_eV_per_atom": -1.816, "structure_is_by_analogy": true}], "energy_above_that_mixture_meV_per_atom": 36}, "notes_on_the_results": {"notes": ["Another state ties with parallel spins, which are shown by convention.", "Through its 9 O, Ra shares faces with 5 La and 4 Ni, edges with 4 La, and corners with 4 Ra, 4 La and 1 Ni. Through its 9 O, La1 shares faces with 1 Ra, 4 La and 4 Ni, edges with 2 Ra and 2 La, and corners with 8 La and 1 Ni. Through its 9 O, La2 shares faces with 4 Ra, 1 La and 4 Ni, edges with 4 La, and corners with 8 La and 1 Ni. Through its 9 O, La3 shares faces with 5 La and 4 Ni, edges with 2 Ra and 2 La, and corners with 4 Ra, 4 La and 1 Ni. Through its 6 O, Ni1 shares faces with 2 Ra and 6 La, and corners with 1 Ra, 1 La and 4 Ni (Ni–O–Ni 172°). Through its 6 O, Ni2 shares faces with 2 Ra and 6 La, and corners with 2 La and 4 Ni (Ni–O–Ni 172°).", "The relaxed crystal is itself among the listed phases, one built by analogy with a form of BaLa₃Ni₂O₈.", "The magnetic order is undecided, since the lowest states are too close to rank with confidence.", "Occupations of the d shells' natural orbitals, out of 1 for each spin, with U = 2.4 eV on Ni: Ni1, majority 1.00 × 2, 0.99, 0.96, 0.95 and minority 0.99 × 3, 0.19, 0.17; Ni2, majority 1.00 × 2, 0.99 × 2, 0.76 and minority 1.00, 0.99 × 2, 0.27, 0.19.", "The electrons with a U may settle in several states, and this is the lowest that a search found in this cell.", "The band gap is indirect, from the zone-boundary point k = (0.5, 0, 1) to the zone-boundary point k = (0, 0.5, 0.5). Both edges of the gap belong to the majority spin. The least direct gap within one spin lies at the zone-boundary point k = (0, 0.5, 0.5). Here k is in the reciprocal axes of the conventional cell."]}, "run_times": {"relaxation_and_ground_state": ["r²SCAN+U single point, 11 runs: from 24 s (14 atoms, 36 k-points, spin-polarised, light settings) to 3.7 min (28 atoms, 36 k-points, spin-polarised, light settings) on 4 vCPUs, summing to 19 min.", "r²SCAN+U single point, 12 runs (spin-polarised): from 13 s (28 atoms, 36 k-points, light settings) to 9.4 min (56 atoms, 64 k-points, light settings) on 16 vCPUs, summing to 18 min.", "r²SCAN+U search for the lowest filling of the orbitals, 2 runs (14 atoms, 3×3×3 k-mesh, spin-polarised, light settings): 40 s to 2.0 min each on 4 vCPUs (Intel Xeon).", "r²SCAN+U relaxation, 3 runs (spin-polarised): from 2.9 min (14 atoms, 120 k-points, 10 steps) to 4.2 min (28 atoms, 60 k-points, 10 steps) on 16 vCPUs, summing to 10 min.", "r²SCAN+U single point with band energies, 2 runs (14 atoms, 200 k-points, spin-polarised): 24 s (bands at 35 k-points) and 88 s (bands at 134 k-points) on 16 vCPUs.", "r²SCAN+U single point with band energies (14 atoms, 72 k-points, bands at 15 k-points, spin-polarised): 2.1 min on 4 vCPUs (Intel Xeon).", "r²SCAN+U+SOC single point with band energies (14 atoms, 72 k-points, bands at 15 k-points): 93 s on 16 vCPUs (Intel Xeon).", "Together these used 10 vCPU-hours."]}}